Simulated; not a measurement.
{"formula": "LaHfBi3", "space_group": "Pbcm", "property": "Bader charges", "method": {"name": "r²SCAN+rVV10, with Bader's analysis of the density", "program": "our DFT code", "known_error": "In our tests on over 100 crystals, our DFT code's and VASP's mean charges of an element differed by 0.01 e in the median, and by about 0.3 e at most, in perchlorates, where our DFT code's match a calculation with all the electrons."}, "notes": ["Sites are numbered by element in the order of the structure's list, and are given only where an element's atoms differ by 0.05 e or more.", "A Bader charge is not an oxidation state: in a salt it's usually smaller, and in an alloy it also counts how the atoms share the space.", "Our own script averages the atoms' charges, and gives any maximum of the density on a bond between two like atoms of a non-metal or metalloid to those atoms.", "Electrons between the atoms, as in an electride, count as an atom's unless the density has a maximum there.", "The values leave out spin–orbit coupling."], "structure": {"cell": {"a": 13.94, "b": 6.648, "c": 6.496}, "sites": [["La", "4d", 0.1842, 0.0114, 0.25], ["Hf", "4c", 0.5886, 0.25, 0], ["Bi", "4c", 0.9971, 0.25, 0], ["Bi", "4d", 0.2652, 0.5198, 0.25], ["Bi", "4d", 0.4223, 0.1154, 0.25]], "relaxed_in": "r²SCAN+rVV10", "starting_structure": "a calculated one from the Alexandria database"}, "values": {"mean_charges_e": {"La": 1.47, "Hf": 1.28, "Bi": -0.92}, "charges_of_unlike_sites_e": {"Bi1": -0.59, "Bi2": -1.18, "Bi3": -0.98}, "mean_basin_volumes_Å3": {"La": 24.6, "Hf": 17.1, "Bi": 36.3}}, "ground_state": {"method": "r²SCAN+rVV10", "program": "our DFT code", "energy_above_hull_meV_per_atom": 23, "magnetic_order": "none"}, "run_times": {"this_property": ["Our DFT code, r²SCAN+rVV10 single point with Bader charges (20 atoms, 168 k-points): 43 s on 16 vCPUs (Intel Xeon)."]}}